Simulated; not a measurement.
{"fragment": "CH3CCH2", "formula": "C3H5", "face": "NiSi(010)", "about": "Part of a network of reactions for the thermal atomic layer deposition of NiSi on itself. The slab was cut from the crystal at rev-vdW-DF2's lattice (a = 5.156, b = 3.364, c = 5.600 Å), and is 6.7 Å thick, with its lowest 40% of atoms held and Ni and Si outermost. In rev-vdW-DF2 its surface energy is 16% above that of the lowest face that was tried, (111), at chemical potentials midway between those of the film's equilibria with its two neighbouring solids. In rev-vdW-DF2's tests of this slab with Cl, CO and an adatom, a finer k-mesh than the energies' moved an energy of adsorption by up to 0.01 eV (0.9%), a wider cell (where the site was the same) by 0.05 eV (3.9%), and more held layers by 0.03 eV (2.3%), where the percentages are of those energies' mean size. Large adsorbates in the wide cell also shift the top atoms sideways, by up to 0.5 Å, which those tests don't cover. ", "method": "Plane-wave PAW DFT. rev-vdW-DF2 made the structures and vibrations, from starts that learned potentials proposed, and r²SCAN+rVV10, optB88-vdW and RPBE are single points on those structures. optB88-vdW is close kin to rev-vdW-DF2, so their agreement shows little, and RPBE has no dispersion, so it binds large fragments too weakly. A star marks what is adsorbed. Each fragment is alone in its cell on a clean face, where a film that grows is crowded and rough. Energies are electronic, with no zero-point energy unless they say so. The slab is Ni40Si40, with its lowest 32 atoms held, in a cell of 1.16 nm² by 22.5 Å, with a dipole correction. Its k-mesh is 2×2 shifted for structures and 3×3 shifted for energies, which are extrapolated from a Gaussian smearing of 0.2 eV. Each energy had a search for lower electronic states. rev-vdW-DF2's also tested for a magnet, and the other methods have spin only where it found one. Free molecules and solids were relaxed in rev-vdW-DF2 too, in cells and meshes of their own, and each method has one cutoff for them and the slab. Atoms count as bonded within 1.22 times the sum of their covalent radii plus 0.1 Å, and hollows of different stacking aren't told apart. Wavenumbers are with the slab held still, so by the reduced mass the stretch of a bond to one of its atoms is too low, by up to about half where that atom is much the lighter.", "search": "The learned potential PET-MAD relaxed 112 starts, which were made by docking it at random sites. It then tried 64 changes to the lowest. Another learned potential relaxed 144 more starts. DFT relaxed 3 of the proposed structures.", "known_errors": ["Against 9 binding energies of H, O and small molecules on Ru, Rh and Ir, derived from measurements, the mean absolute error was 0.33 eV (29% of the mean size) in rev-vdW-DF2, 0.49 (43%) in r²SCAN+rVV10, 0.33 (29%) in optB88-vdW and 0.29 (25%) in RPBE. In rev-vdW-DF2, all of them were too strong. RPBE's error is mostly that of NH₃ and two alkanes, which it binds too weakly or not at all. In rev-vdW-DF2, 7 differences between them of over 0.2 eV (0.61 on average) were 25% off, and 100% had the right sign. So rev-vdW-DF2 missed our pass mark (0.2 eV and 25%, with differences under 50% off and 85% right in sign). Trends between faces are barely tested. No measured case had a halogen, a precursor or a large ligand, or was on Mo or a compound.", "A random 75 early fragments were searched again, about three times as hard and from another seed. In rev-vdW-DF2 that found a state over 0.1 eV lower (3% of a mean formation energy) in 6 of them, by at most 0.8 eV. The larger ones among them had had about 50 to 65 starts on PET-MAD, where later ones have 112."], "formation_energy_eV": {"reaction": "3 CH4(g) → CH3CCH2* + 3.5 H2(g)", "rev-vdW-DF2": 1.88, "r²SCAN+rVV10": 1.95, "optB88-vdW": 1.88, "RPBE": 2.92, "range": "1.04 eV, 48% of their mean size (0.07 eV without RPBE)", "signs": "agree"}, "in_rev-vdW-DF2": {"bonded": "C to 1 Si; C to 1 Ni and 1 Si", "bonds_to_the_slab_Å": {"C1–Si(s)": [1.91], "C4–Si(s)": [1.84], "C4–Ni(s)": [2.14]}, "own_bonds_Å": {"C1–H2": 1.11, "C1–H3": 1.11, "C1–C4": 1.51, "C4–C5": 1.51, "C5–H6": 1.1, "C5–H7": 1.1, "C5–H8": 1.11}, "bader_charge_e": -1.4, "bader_charges_e": {"C1": -0.65, "H2": 0.01, "H3": 0.02, "C4": -0.82, "C5": 0.03, "H6": 0.01, "H7": -0.0, "H8": 0.01}, "work_function_eV": {"clean": 5.01, "with_it": 4.7}, "d_band_centre_of_the_bonded_atoms_when_clean_eV": -1.77, "largest_move_of_a_slab_atom_Å": 0.14, "poses_and_their_eV_above_it_on_the_structures_mesh": [["C to 1 Si; C to 1 Ni and 1 Si", 0.0], ["C to 1 Si; C to 1 Ni and 2 Si", 0.18], ["C to 1 Ni; C to 2 Si", 0.33]], "structure_Å": "C1 0.00 0.00 1.66; H2 0.35 0.94 2.13; H3 -0.74 -0.43 2.37; C4 1.16 -0.95 1.46; C5 1.92 -1.26 2.73; H6 2.36 -0.35 3.17; H7 2.73 -1.99 2.57; H8 1.23 -1.68 3.49; Si(s) -0.92 0.50 0.06; Si(s) 1.16 -2.12 0.05; Ni(s) 2.59 -0.35 -0.01"}, "run_times": ["a search for a fragment's poses with the learned potential PET-MAD (88 atoms): 602 s on 16 vCPUs (AMD EPYC).", "relaxations with a learned potential, and not DFT (88 atoms): 25 s on one shared H100.", "rev-vdW-DF2 relaxation of a slab, 4 runs (80 to 88 atoms): 40 to 137 s each on 16 vCPUs (AMD EPYC, Intel Xeon).", "rev-vdW-DF2 single point on a slab, with a search for lower electronic states, 3 runs (80 to 88 atoms): 25 to 667 s each on 16 vCPUs (AMD EPYC, Intel Xeon).", "r²SCAN+rVV10 single point on a slab, with a search for lower electronic states, 2 runs (80 to 88 atoms): 150 to 243 s each on 16 vCPUs (Intel Xeon).", "optB88-vdW single point on a slab, with a search for lower electronic states, 2 runs (80 to 88 atoms): 42 to 48 s each on 16 vCPUs (AMD EPYC, Intel Xeon).", "RPBE single point on a slab, with a search for lower electronic states, 2 runs (80 to 88 atoms): 28 to 43 s each on 16 vCPUs (AMD EPYC).", "rev-vdW-DF2 force constants of an adsorbate by finite differences in the DFT code, 2 runs (88 atoms): 379 to 1,620 s each on 16 vCPUs (Intel Xeon)."]}